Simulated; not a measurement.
{"formula": "EuScO3", "space_group": "Pnma", "property": "band gap", "method": {"name": "HSE06, without phonons or spin–orbit coupling", "program": "dft", "known_error": "We have no test on trivalent europium, whose empty 4f level may set the gap, and in our tests on three chalcogenides of divalent europium, whose gaps start from 4f levels, HSE06 was 1 to 1.5 eV narrower than the measured gap."}, "notes": ["The least direct gap is taken within one spin.", "HSE06 with spin–orbit coupling isn't set up here for magnets.", "Spin–orbit coupling, which is left out, splits a partly filled f shell, and may change this gap markedly.", "Coordinates of k are in the reciprocal axes of the conventional cell.", "The remaining notes are on the crystal's structure and ground state.", "r²SCAN puts Eu's filled 4f levels too high, which narrows the gap of a compound of divalent Eu or closes it, and its volume can be 5% too small. It also binds trivalent Eu too weakly, by about 0.6 eV for each Eu atom beyond its usual error, in our test against measurement.", "r²SCAN can choose the wrong magnetic order, or give one to a crystal that really has none."], "caution": "The crystal's structure or ground state is in some doubt; see the notes after the results.", "structure": {"cell": {"a": 5.744, "b": 7.932, "c": 5.545}, "sites": [["Eu", "4c", 0.0522, 0.25, 0.4929], ["Sc", "4a", 0, 0, 0], ["O", "4c", 0.4548, 0.25, 0.611], ["O", "8d", 0.1881, 0.555, 0.6868]], "relaxed_in": "r²SCAN", "starting_structure": "a calculated one from the Materials Project"}, "values": {"band_gap_eV": 3.07, "gap_type": "indirect", "valence_top_at": "Γ", "conduction_bottom_at": "zone-boundary point k = (0, 0, 0.5)", "least_direct_gap_eV": 3.11, "least_direct_gap_at": "Γ", "band_gap_with_spin_orbit_eV": null}, "ground_state": {"method": "r²SCAN", "program": "dft", "energy_above_hull_meV_per_atom": 5, "band_gap_eV": 0.41, "magnetic_order": "ferromagnetic"}, "notes_on_the_results": {"notes": ["Both edges belong to the majority spin.", "The remaining notes are on the crystal's structure and ground state.", "Its Eu has a moment of about 6 μB, which marks it as trivalent, or nearly so. The real trivalent ion has no moment in its ground state, since its orbital moment, which is left out here, cancels its spin. r²SCAN also puts its one empty majority-spin 4f level at or just above the Fermi level, which closes any real gap or makes it far too narrow."]}, "run_times": {"this_property": ["HSE06 single point with band energies (20 atoms, 36 k-points, bands at 9 k-points, spin-polarised): 54 s on 16 vCPUs (AMD EPYC)."]}}